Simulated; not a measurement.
{"formula": "CuMgSi2O6", "space_group": "C2/c", "property": "band gap and magnetic moments under pressure", "method": {"name": "r²SCAN, from cells of slightly less and more volume with the shape and atoms relaxed, at 0 K", "program": "dft", "known_error": "In our tests of r²SCAN on nine mostly stiff crystals without moments, the gap's dE/d ln V was on average 1.0 eV from the measured one and its dE/dP 7 meV per GPa, though a soft crystal's error per GPa can be many times that, and those tests say nothing of a magnet's slopes."}, "notes": ["The remaining notes are on the crystal's structure and ground state.", "r²SCAN can choose the wrong magnetic order, or give one to a crystal that really has none."], "caution": "Some of these results are doubtful; see the notes after them.", "structure": {"cell": {"a": 9.467, "b": 9.096, "c": 4.936, "beta": 104.25}, "sites": [["Cu", "4e", 0, 0.0995, 0.25], ["Mg", "4e", 0, 0.7324, 0.25], ["Si", "8f", 0.203, 0.4106, 0.2961], ["O", "8f", 0.1193, 0.0976, 0.6273], ["O", "8f", 0.1224, 0.2723, 0.1334], ["O", "8f", 0.1518, 0.4431, 0.5897]], "relaxed_in": "r²SCAN", "starting_structure": "a calculated one from the Alexandria database"}, "values": {"gap_slope_with_pressure_meV_per_GPa": -15.9, "gap_slope_with_log_volume_eV": 1.35, "least_direct_gap_slope_with_log_volume_eV": 1.39, "log_moment_slope_with_log_volume": 0.01, "hydrostatic_bulk_modulus_GPa": 84.6}, "ground_state": {"method": "r²SCAN", "program": "dft", "energy_above_hull_meV_per_atom": 64, "band_gap_eV": 1.12, "magnetic_order": "antiferromagnetic"}, "notes_on_the_results": {"notes": ["With 2% less and more volume (steps of 0.02 in ln V), and the shape and atoms relaxed, in the same magnetic order, the pressure changes by +2.00 and −1.38 GPa, which is a bulk modulus of 84.6 GPa. Each 1% of volume changes a by 0.42%, b by 0.41% and c by 0.33%, and the angles too.", "The r²SCAN gap changes by −30 meV when squeezed and by +24 meV when stretched, so dE/d ln V is 1.35 eV and dE/dP is −15.9 meV per GPa.", "The least direct gap changes by −31 meV when squeezed and by +25 meV when stretched, so its dE/d ln V is 1.39 eV and its dE/dP is −16.4 meV per GPa.", "The integral of the spin density's size, which is 0.10 μB per atom, changes by −0.02% when squeezed and by +0.03% when stretched, so d ln m/d ln V is 0.01.", "In this method a strain lowers the structure's energy, so it is mechanically unstable, and these results are for it with its symmetry kept.", "The remaining notes are on the crystal's structure and ground state.", "The crystal's relaxation moved far from the starting structure.", "Another structure of this formula, one from the Materials Project in space group Pbca, lies 42 meV per atom below the crystal.", "Without a U, the gap in r²SCAN of a compound with moments on an open d shell can be several times too narrow."]}, "run_times": {"this_property": ["r²SCAN relaxation in a fixed cell, 9 runs (40 atoms, 96 k-points, spin-polarised): from 76 s (5 steps) to 2.4 min (6 steps) on 16 vCPUs (Intel Xeon), summing to 16 min.", "r²SCAN single point with band energies, 3 runs (40 atoms, 96 k-points, bands at 56 k-points, spin-polarised): 63 to 87 s each on 16 vCPUs (Intel Xeon), summing to 3.9 min.", "Together these used 5.3 vCPU-hours."]}}